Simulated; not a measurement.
{"formula": "AlP3", "space_group": "R-3m", "property": "electric field gradients and quadrupole couplings", "method": {"name": "r²SCAN", "program": "dft", "known_error": "In our tests on 74 crystals, 83 quadrupole couplings of various elements lay typically 10% from the measured ones, and within 25% four times in five, though small ones can be far off."}, "notes": ["The gradients are for atoms at rest. Vzz is the tensor's principal value of largest size. A coupling is the size of eQVzz/h, for the isotope's tabulated quadrupole moment Q (Stone, IAEA, INDC(NDS)-0833, 2021)."], "caution": "Some of these results are doubtful; see the notes after them.", "values": {"sites": {"Al": {"Vzz_1e21_V_per_m2": 0.91, "asymmetry": 0.0, "Vzz_axis": "along c", "isotope": "27Al", "quadrupole_coupling_size_MHz": 3.23, "highest_NQR_line_MHz": 0.97}, "P": {"Vzz_1e21_V_per_m2": -6.84, "asymmetry": 0.61}}}, "structure": {"cell": {"a": 7.141, "c": 9.307}, "sites": [["Al", "6c", 0, 0, 0.2353], ["P", "18h", 0.1557, 0.8443, 0.5574]], "relaxed_in": "r²SCAN", "starting_structure": "a calculated one from the Alexandria database"}, "ground_state": {"method": "r²SCAN", "program": "dft", "energy_above_hull_meV_per_atom": 135, "magnetic_order": "none"}, "notes_on_the_results": {"notes": ["By Löwdin's projections, Al's p orbital along the axis of Vzz holds 0.59 electrons, and the two across it 0.61 each on average. These counts move charge from anions to cations, so they compare only between sites with like neighbours, and to about 0.03 electron. In our tests an imbalance of under 0.2 electron followed the gradient poorly.", "At P, a coarser mesh of k-points may change the gradient by up to a quarter, or by 0.04 × 10²¹ V/m² where it is small."]}, "run_times": {"this_property": ["r²SCAN single point with electric field gradients (8 atoms, 3,024 k-points): 5 s on 16 vCPUs (Intel Xeon).", "r²SCAN single point with electric field gradients (8 atoms, 1,458 k-points): 15 s on 4 vCPUs (Intel Xeon).", "r²SCAN single point (8 atoms, 686 k-points): 12 s on 4 vCPUs (Intel Xeon).", "Together these used 3.1 vCPU-minutes."]}}